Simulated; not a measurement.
{"formula": "ScZr2Co3", "space_group": "P4/mmm", "property": "magnetocrystalline anisotropy and orbital moments", "method": {"name": "r²SCAN with spin–orbit coupling, in the projected form, by second variation, summed by tetrahedra", "program": "dft", "known_error": "On 20 ferromagnetic metals in our tests, given their measured structures and orders, it had the measured easy direction for 16 and the anisotropy constant within a factor of two for 10, but another order can reverse its sign. r²SCAN has no unique form for spins that can tilt. On 60 random magnets with small cells, in the DFT code but with smearing, older PAW data and coarser k-meshes, the spin–orbit part in its multicollinear form, which we trust less, differed from the projected form's by a median of 21%, and had the other sign for 6. In the projected form, second variation came within 10% of self-consistent runs for 56 of the 58 of those that had both."}, "notes": ["The anisotropy field is 2K/M, the magnetic hardness is √(K/μ₀M²), and the bound on the energy product is for a coercivity as large as that field.", "The anisotropy is for 0 K, and includes the dipolar energy. We haven't tested the orbital moments against measurements.", "An element's sites are numbered as they come in the structure.", "The remaining notes are on the crystal's structure and ground state.", "r²SCAN puts the magnetic metals Cr, Fe and Co too low in energy beside many of their compounds, so one that has been made can seem unstable, most of all where that element is among its competing phases.", "r²SCAN can give a metal moments that are too large, or that the real one lacks, and can choose the wrong order."], "values": {"anisotropy_constant_MJ_per_m3": 0.093, "anisotropy_energy_meV_per_magnetic_atom": 0.019, "easy_axis": "c", "direction_is_clear_of_the_k_point_error": true, "anisotropy_field_T": 0.89, "magnetic_hardness_parameter": 1.3, "bound_on_the_energy_product_kJ_per_m3": 14, "spin_magnetisation_T": 0.26, "orbital_moments_μB": {"spins along c": {"Sc": -0.008, "Zr": -0.015, "Co1": 0.051, "Co2": 0.048}, "spins along a": {"Sc": -0.01, "Zr": -0.013, "Co1": 0.052, "Co2": 0.047}}}, "structure": {"cell": {"a": 3.193, "c": 9.576}, "sites": [["Sc", "1a", 0, 0, 0], ["Zr", "2g", 0, 0, 0.3305], ["Co", "1d", 0.5, 0.5, 0.5], ["Co", "2h", 0.5, 0.5, 0.1721]], "relaxed_in": "r²SCAN", "starting_structure": "a calculated one from the Alexandria database"}, "ground_state": {"method": "r²SCAN", "program": "dft", "energy_above_hull_meV_per_atom": 6, "magnetic_order": "ferromagnetic"}, "notes_on_the_results": {"notes": ["Spin–orbit coupling is added to the collinear state by second variation. In r²SCAN the spin moments within atomic spheres are Sc −0.29, Zr −0.28, Co1 1.44, Co2 1.37 μB.", "The easy axis is c. Spins at right angles to it, along a, cost 0.0189 meV per magnetic atom more, so K = 0.093 MJ/m³, to within about 0.021 from the k-points and how they are summed.", "In meV per magnetic atom, the energy along a less that along c is made of +0.0138 from spin–orbit coupling in second variation with smearing, +0.0052 from removing the smearing and −0.0001 from the dipolar fields between the atoms (without a sample's shape). Half the change in each element's spin–orbit energy is Sc −0.0020, Zr +0.0146, Co +0.0014. That splits what two elements cause together equally between them, and would add up to the first part if second order were exact.", "Orbital moments are means over a site's atoms, projected on orthogonalised (Löwdin) atomic orbitals, in second variation, and positive where parallel to the atom's spin.", "The dipolar part is summed over the spin density of the run without spin–orbit coupling. It leaves out each atom's field on itself, taking an atom to be all the points that lie nearest to it. With touching spheres as the atoms, it would be −0.0002 meV per magnetic atom, in place of −0.0001.", "In its projected form, r²SCAN sees the spin density only along the direction that is being tested, so a tilt of the spins away from that direction has no exchange field.", "The finest k-mesh has 3,456 points. The directions' energies are summed on it by tetrahedra, which have no smearing but converge more slowly with the k-mesh. The density, the spin and orbital moments and the elements' shares have a Gaussian smearing of 0.1 eV. The PAW data and the cutoff, of 561 eV, are the defaults of the DFT code.", "The remaining notes are on the crystal's structure and ground state.", "The crystal lies 6 meV per atom above another structure of this formula, one from Alexandria in space group P-3m1."]}, "run_times": {"this_property": ["r²SCAN single point (6 atoms, 432 k-points, spin-polarised): 19 s on 4 vCPUs (Intel Xeon).", "NumPy and SciPy, dipolar sum over the spin density: 4 s on 4 vCPUs (Intel Xeon).", "r²SCAN single point with force-theorem magnetic anisotropy, continued from the converged state (6 atoms, 432 k-points, 3,456-point k-mesh for the non-self-consistent bands, spin-polarised): 2.9 min on 4 vCPUs (Intel Xeon).", "Together these used 13 vCPU-minutes."]}}